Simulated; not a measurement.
{"defect": "Hf in place of Ga", "passivant": "H", "place": "2.3 Å into the β-Ga₂O₃ from interface 1, β-Ga₂O₃(-201) under amorphous Al₂O₃", "stack": "amorphous Al₂O₃ on β-Ga₂O₃(-201)", "series": ["H beside an impurity on one Ga site of β-Ga₂O₃ (at Ga49) in a stack of amorphous Al₂O₃ on β-Ga₂O₃(-201), by the impurity"], "model": "The clean cell has 270 atoms and is 10.6 × 10.6 Å in the plane. It repeats 14 Å of β-Ga₂O₃ and 11 Å of amorphous Al₂O₃, with no vacuum. The periodic stack has 14 Å of β-Ga₂O₃(-201), at its own lattice, and 11 Å of amorphous Al₂O₃, with two abrupt interfaces and no hydrogen. The glass was melted and quenched between the crystal's faces, with springs to keep the crystal whole, on the learned potential NEP89, and then annealed on the learned potential PET-MAD, while a restraint kept the layers from polarising along the normal. This one was chosen from 8 that r²SCAN relaxed, by their energies, gaps, built-in fields and odd coordinations. r²SCAN aged it by keeping whichever of 350 local disturbances lowered it, and relaxed its atoms and its period. It keeps a mean in-plane tension of 4 GPa, the interfaces' own included. It is one model of many possible local structures. The Al₂O₃ has partly ordered, following the crystal, with its O in five planes, so it is no true glass, though its band edges are taken as the glass's.", "method": "Plane-wave PAW DFT in our DFT code, with waves that fade out about a cutoff of 510 eV and end at 561, the one k-point (¼, ¼, ¼) and 0.01 eV of Gaussian smearing. The meta-GGA r²SCAN and the screened hybrid HSE06 each relaxed all the atoms, at a fixed lattice. The learned potential PET-MAD, which knows no charge, relaxed 46 starts of the bare defect and 78 with the passivant, and proposed their forms. Rough neutral single points, and then the relaxed states' orbitals, suggested which charges could be stable with the Fermi level between about 0.0 and 4.4 eV on HSE06's scale below. No charge past ±4 was tried, nor past ±2 in a cell that differs from the clean one only by an O atom or an added H. r²SCAN relaxed the likeliest forms, and any that were built by rule, with the charge +1 or 0 when bare and +2, +1 or 0 with the passivant. In each charge that the bare defect or the passivated one held, it also relaxed any new form among the lowest two that another learned potential found from those forms and 32 or more distortions. For the bare and the passivated defect that search had two rounds, whose starts and forms are counted together, repeats included. The second had more and other distortions, and handed up to twice as many forms to r²SCAN. HSE06 relaxed the lowest of them, and further starts. Each charge's lowest state was then solved again with a free spin and a search for lower electronic states. A charge counts only if it stays at the defect, and its periodic images are removed by this study's own solution of Komsa and Pasquarello's model for layered dielectrics. The single points are only of the charges that HSE06 holds. So small a cell can't show a shallow level. A layer's band edges are calculated apart, in the same functional on a k-mesh, and lined up by the potential at its inner atoms. They are the bulk material's, and lack a thin layer's confinement, though a monolayer's are those of the lone sheet. A crystal's have r²SCAN's shift from spin–orbit coupling, which nothing else has, and a glass's lie in the tails of its bands. No energy has vibrations or temperature.", "known_errors": "Against 10 measured activation energies of H₂'s reaction with dangling bonds and of the H's loss, with zero-point terms, HSE06 was 0.35 eV off on average (16% of their size). That missed our marks, but beat predicting no change between like cases. The others' mean misses were: HISS 0.36 eV (17%), r²SCAN 0.39 eV (18%). At the Si and Ge of a channel, its barriers counted from H₂ in the gas were on average 0.33 eV too low (21%), and its energies to free an H atom 0.48 eV too high (18%). Some of the measured barriers count from H₂ dissolved in the oxide, which could move that first error by 0.1 eV (6%) either way. Those are all in Si, SiGe, SiC or SiO₂, and no other material's, passivant's or step's energy was checked. r²SCAN's anharmonic X–H stretches were on average 2.6% from 12 measured ones, some of them on free surfaces. That failed our check, as it did no better between like cases than predicting no change. Against 10 measured levels of dangling bonds at Si and SiC under SiO₂, HSE06 was 0.58 eV off on average (28% of the gap). That failed our check, as it did no better between like cases than predicting no change. On Si its +1/0 levels were on average 0.31 eV too low (28%), and its 0/−1 levels 0.13 eV too high (12%). On SiC those of a C adatom over a second-layer C, which may not be the measured centre, were 2.01 eV too high (62%). Against 46 measured levels of main-group defects in bulk crystals, placed in the middle of such stacks' channels, HSE06 gave a value for 43, and was 0.13 eV off on average (7% of the gap). That missed our marks, but beat predicting no change between like cases. Against 24 measured levels of transition metals placed likewise, HSE06 was 0.18 eV off on average (13% of the gap). That passed our check. Against 9 measured levels in insulators, which are less surely assigned, HSE06 gave a value for 7, and was 0.54 eV off on average (8% of the insulator's calculated gap), mostly too low. That missed our marks, but beat predicting no change between like cases. Against 36 measured valence offsets at insulators, HSE06 was 0.73 eV off on average (36% of their size), mostly too low. That missed our marks, but beat predicting no change between like cases. HSE06's isotropic hyperfine couplings were a median of 22% from 9 measured ones. That missed our marks, but beat predicting no change between like cases. This stack's HSE06 barrier for holes from β-Ga₂O₃ into amorphous Al₂O₃, as a mean over its interfaces, is 0.77 eV (14% of the latter layer's calculated gap) under the median of 3 laboratories' measurements, which span 0.8 eV. A 4×4 k-mesh moved r²SCAN's formation energies of seven defects by up to 0.03 eV (about 1%) in a stack on Si that is 12 Å wide, and a Si vacancy's by 0.18 eV (about 5%) in one of 11 Å. The search for forms had one round unless the method says two, and it can miss a lower one, above all in a glass. After one round, a harder search put some charge over 0.1 eV lower in r²SCAN in 18 of 70 random defects, by 0.55 eV on average (19% of those formation energies) and up to 1.3. After two, a third round did so in 8 of 50 others, by 0.47 eV on average (23% of those formation energies) and up to 1.0. A state with fewer than two unpaired electrons had our DFT code's light search for lower electronic states, and its standard one lowered none of 180 such states. In 139 defects, VASP's r²SCAN levels on the same structures differed by 0.02 eV on average (0.8% of the first layer's HSE06 gap). In 73 cases drawn at random, a wider search from another seed found a passivated form over 0.1 eV lower in r²SCAN for 21, by up to 3.44 eV (74% of its binding energy). In 69 cases, VASP's r²SCAN binding energy on the same structures differed by 0.03 eV on average (0.5%).", "notes": ["The lone interstitial: In HSE06's charge +1 it brings the new bond O105–H271.", "In HSE06 the valence band of amorphous Al₂O₃ reaches into the gap of β-Ga₂O₃, to 0.69 eV, so a level or a Fermi level under that lies in that band.", "Bare: None of the other charges that were tried gave HSE06 a deep level in that range. This cell can't show a shallow level.", "With the passivant: Other charges were tried only in r²SCAN, which gave none that HSE06 took up. This cell can't show a shallow level.", "With the passivant: In charge +2 it lies 0.7 Å into the β-Ga₂O₃ from interface 1, β-Ga₂O₃(-201) under amorphous Al₂O₃."], "conventions": "Edges, levels and orbitals count from each functional's own valence edge of β-Ga₂O₃, where that layer comes nearest to the bare defect, though a lone interstitial inside that layer counts from the edge at its own place. A built-in field makes that edge vary with depth, which moves any energy that changes the charge. A binding energy is what it takes to remove the passivant, and a reaction energy is negative where passivation gives energy off. An energy at an edge or at mid-gap has the Fermi level there in β-Ga₂O₃, and each defect in its lowest held charge. Atoms keep their numbers in the clean stack, added ones follow those, and z runs across the layers. Each near atom is at its periodic image nearest the defect, so a bond may cross the cell's edge. An IAO charge is an atom's charge in our DFT code's intrinsic atomic orbitals.", "band_edges_eV": {"HSE06": {"β-Ga₂O₃": {"valence": 0.0, "conduction": 4.19}, "amorphous Al₂O₃": {"valence": 0.69, "conduction": 6.12}}, "HISS": {"β-Ga₂O₃": {"valence": 0.0, "conduction": 5.35}, "amorphous Al₂O₃": {"valence": 0.75, "conduction": 7.26}}, "TASK": {"β-Ga₂O₃": {"valence": 0.0, "conduction": 4.22}, "amorphous Al₂O₃": {"valence": 0.74, "conduction": 6.86}}, "r²SCAN": {"β-Ga₂O₃": {"valence": 0.0, "conduction": 3.02}, "amorphous Al₂O₃": {"valence": 0.68, "conduction": 5.05}}, "G₀W₀ from HSE06, in the bulk crystal, on HSE06's scale, with no like correction to the defect's levels": {"known_error": "G₀W₀'s edges aren't shown to be better than the hybrids'. It has no vertex terms or vibrations, its gap of Si is 1.41 eV, or 26% over the 1.12 measured at room temperature, and a start from r²SCAN made seven crystals' gaps 6 to 15% narrower.", "β-Ga₂O₃": {"valence": -1.09, "conduction": 4.38}}}, "binding_energy_eV": {"against a free H atom": {"at the valence edge": {"HSE06": 5.25, "HISS": 5.96, "r²SCAN": 4.39}, "at mid-gap": {"HSE06": 3.16, "HISS": 3.28, "r²SCAN": 2.88}}, "against interstitial H, as found at one place 4.3 Å into the β-Ga₂O₃": {"at the valence edge, where HSE06 gives that the charge +1": {"HSE06": -0.05, "r²SCAN": -0.06}, "at mid-gap, where HSE06 gives that the charge +1": {"HSE06": -0.05, "r²SCAN": -0.06}, "at the conduction edge, where HSE06 gives that the charge +1": {"HSE06": -0.05, "r²SCAN": -0.06}}}, "effect on the gap of β-Ga₂O₃": {"bare, it has the charge +1 across the gap, as a fixed charge or an ionised donor; with the passivant, it has the charge +2 across the gap, as a fixed charge or an ionised donor": ["HSE06", "HISS", "r²SCAN"]}, "lowest_held_charges_as_the_Fermi_level_rises_through_that_gap": {"bare": {"HSE06": ["+1"], "HISS": ["+1"], "TASK": ["+1"], "r²SCAN": ["+1"]}, "passivated": {"HSE06": ["+2"], "HISS": ["+2"], "r²SCAN": ["+2"]}}, "charge_transition_levels_eV": {"bare": "No deep level was found.", "passivated": "No deep level was found."}, "agreement_of_the_functionals": {"spread_of_the_binding_energy_at_mid-gap": "0.40 eV, or 13% of HSE06's binding energy", "all_give_the_reaction_with_the_elements_one_sign": true, "all_give_one_effect_on_the_gap": true}, "bare_at_mid-gap_in_HSE06": [{"charge": "+1", "net_spin_moment_mu_B": 0, "atoms": [{"atom": "Hf271", "bonds_angstrom": {"O101": 2.011, "O109": 2.026, "O148": 2.028, "O115": 2.092, "O130": 2.138, "O126": 2.15}, "iao_charge": 1.65}], "new_bonds_angstrom": {"O101–Hf271": 2.01, "O109–Hf271": 2.03, "O115–Hf271": 2.09, "O126–Hf271": 2.15, "O130–Hf271": 2.14, "O148–Hf271": 2.03}, "largest_move_of_a_host_atom_angstrom": {"within 5 Å": 0.12, "beyond": 0.04}, "localised_orbitals": [{"eV": 6.5, "spin": "both", "filling": 0.0, "share_on_the_near_atoms": 0.42, "largest_shares": {"Hf271": 0.21}}, {"eV": 6.88, "spin": "both", "filling": 0.0, "share_on_the_near_atoms": 0.73, "largest_shares": {"Hf271": 0.4}}], "included_correction_for_periodic_images_eV": 0.12}], "passivated_in_HSE06": [{"charge": "+2", "net_spin_moment_mu_B": 0, "atoms": [{"atom": "Hf271", "bonds_angstrom": {"O101": 2.002, "O109": 2.014, "O148": 2.058, "O115": 2.079, "O130": 2.146, "O126": 2.167}, "iao_charge": 1.66}, {"atom": "H272", "bonds_angstrom": {"O223": 0.972}, "iao_charge": 0.41}, {"atom": "Al169", "bonds_angstrom": {"O269": 1.778, "O239": 1.782, "O200": 1.808, "O243": 1.843}, "bond_angles_degrees": [90.3, 98.8, 101.8, 105.5, 111.6, 141.4], "iao_charge": 1.32, "iao_charge_in_the_clean_stack": 1.34}, {"atom": "O223", "bonds_angstrom": {"H272": 0.972, "Al180": 1.831, "Al182": 1.86}, "bond_angles_degrees": [109.7, 114.1, 118.2], "iao_charge": -0.75}, {"atom": "Al183", "bonds_angstrom": {"O234": 1.769, "O246": 1.785, "O202": 1.84, "O200": 1.874}, "bond_angles_degrees": [96.8, 100.1, 101.7, 104.4, 108.3, 139.2], "iao_charge": 1.34, "iao_charge_in_the_clean_stack": 1.3}, {"atom": "O243", "bonds_angstrom": {"Al189": 1.762, "Al169": 1.843, "Al176": 2.034}, "bond_angles_degrees": [114.8, 117.1, 124.6], "iao_charge": -0.87}], "new_bonds_angstrom": {"O101–Hf271": 2.0, "O109–Hf271": 2.01, "O115–Hf271": 2.08, "O126–Hf271": 2.17, "O130–Hf271": 2.15, "O148–Hf271": 2.06, "Al169–O243": 1.84, "O223–H272": 0.97}, "broken_bonds_angstrom": {"Al169–O223": 2.6, "Al183–O243": 2.53}, "largest_move_of_a_host_atom_angstrom": {"within 5 Å": 0.72, "beyond": 0.14}, "localised_orbitals": [{"eV": 6.37, "spin": "both", "filling": 0.0, "share_on_the_near_atoms": 0.42, "largest_shares": {"Hf271": 0.26}}, {"eV": 6.67, "spin": "both", "filling": 0.0, "share_on_the_near_atoms": 0.45, "largest_shares": {"Hf271": 0.26}}, {"eV": 6.73, "spin": "both", "filling": 0.0, "share_on_the_near_atoms": 0.46, "largest_shares": {"Hf271": 0.27}}], "included_correction_for_periodic_images_eV": 0.31, "near_atoms_angstrom": {"O148": [0.86, -0.83, -0.21], "H272": [0.17, -0.2, 1.66], "Hf271": [-0.17, 0.2, -1.66], "O223": [-0.44, 0.54, 1.8], "O126": [-1.97, -0.07, -0.48], "O130": [0.24, 2.01, -0.58], "Al180": [0.17, 2.15, 1.19], "Al182": [-2.17, 0.02, 1.33], "Ga59": [0.34, -2.58, 0.2], "Ga58": [2.61, -0.38, 0.21], "O101": [-0.82, -1.41, -2.66], "O109": [1.46, 0.8, -2.67], "O244": [0.22, -2.53, 2.0], "O209": [2.66, -0.24, 2.05], "O115": [-1.4, 1.49, -2.72], "O256": [-2.48, -1.64, 1.85], "Al191": [-1.29, -2.43, 3.21], "O200": [-1.22, -0.77, 4.11], "Al169": [-0.27, 0.74, 4.38], "O239": [1.32, 1.48, 4.04], "O269": [-1.59, 1.93, 4.21], "Al183": [-2.54, -0.3, 5.35], "O246": [-4.03, -0.48, 4.38], "O243": [-0.28, 0.43, 6.2], "Al189": [1.1, -0.43, 6.87], "O202": [-2.56, -1.89, 6.26], "O234": [-2.84, 0.93, 6.59], "Al176": [-1.35, 1.51, 7.55]}}], "hydrogen's_vibrations_in_r²SCAN": {"charge": "+2", "stretches_with_only_that_bond's_atoms_moving_per_cm": [{"bond": "O223–H272", "length_angstrom": 0.976, "with_H": {"harmonic": 3565, "anharmonic_fundamental": 3363}, "with_D": {"harmonic": 2596, "anharmonic_fundamental": 2488}}], "harmonic_modes_of_its_H_with_all_other_atoms_held_per_cm": [630, 1009, 3464], "their_zero_point_energy_eV": {"H": 0.316, "D": 0.224}}, "higher_forms_with_the_passivant": {"charge +2": {"r²SCAN": [{"eV_higher": 0.27, "net_spin_moment_mu_B": 0, "new_bonds_angstrom": {"O87–H272": 1.03, "O101–Hf271": 2.02, "O109–Hf271": 2.04, "O115–Hf271": 2.09, "O126–Hf271": 2.13, "O130–Hf271": 2.12, "O148–Hf271": 2.02}}, {"net_spin_moment_mu_B": 0, "new_bonds_angstrom": {"O101–Hf271": 2.0, "O109–Hf271": 2.24, "O109–H272": 0.99, "O115–Hf271": 2.08, "O126–Hf271": 2.04, "O130–Hf271": 2.13, "O148–Hf271": 2.01}}, {"eV_higher": 0.62, "net_spin_moment_mu_B": 0, "new_bonds_angstrom": {"O101–Hf271": 2.18, "O101–H272": 1.0, "O109–Hf271": 2.01, "O115–Hf271": 2.08, "O126–Hf271": 2.16, "O130–Hf271": 2.06, "O148–Hf271": 2.01}}, {"eV_higher": 0.77, "net_spin_moment_mu_B": 0, "new_bonds_angstrom": {"O93–H272": 1.0, "O101–Hf271": 2.03, "O109–Hf271": 2.05, "O115–Hf271": 2.05, "O126–Hf271": 2.11, "O130–Hf271": 2.1, "O148–Hf271": 2.07}}, {"eV_higher": 0.98, "net_spin_moment_mu_B": 0, "new_bonds_angstrom": {"O101–Hf271": 2.01, "O109–Hf271": 2.03, "O115–Hf271": 2.08, "O126–Hf271": 2.15, "O130–Hf271": 2.15, "O131–H272": 0.98, "O148–Hf271": 2.04}}, {"eV_higher": 1.19, "net_spin_moment_mu_B": 0, "new_bonds_angstrom": {"O101–Hf271": 2.0, "O109–Hf271": 2.2, "O109–H272": 1.0, "O115–Hf271": 2.07, "O126–Hf271": 2.04, "O130–Hf271": 2.15, "O148–Hf271": 2.02}}]}}, "charges_tried_and_not_held_with_the_passivant": {"r²SCAN": {"+1": "an electron lay in the stack's own empty states, wholly or in part", "0": "an electron lay in the stack's own empty states, wholly or in part"}}, "run_times": ["r²SCAN relaxation in our DFT code, 23 runs (270 to 271 atoms): 60 to 564 s each on 16 vCPUs (AMD EPYC, AMD EPYC 9755, AMD EPYC 9R45, Intel Xeon, Intel Xeon 6975P-C).", "search of the defect's forms with the learned potential PET-MAD, 6 runs (270 to 271 atoms): 158 to 860 s each on 16 vCPUs (AMD EPYC, Intel Xeon).", "r²SCAN single point with a search for lower states in our DFT code, 3 runs (270 to 271 atoms): 108 to 288 s each on 16 vCPUs (AMD EPYC, Intel Xeon 6975P-C, Intel Xeon Platinum 8488C).", "r²SCAN rough single points on the proposed forms in our DFT code, 14 runs (270 to 271 atoms): 84 to 859 s each on 16 vCPUs (AMD EPYC, AMD EPYC 9755, Intel Xeon, Intel Xeon 6975P-C, Intel Xeon Platinum 8488C).", "r²SCAN relaxation in our DFT code, 19 runs (270 to 271 atoms): 11 to 21 s each on one H100.", "relaxations with a learned potential, and not DFT, 9 runs (270 to 271 atoms): 9 to 16 s each on one shared H100.", "r²SCAN single point with a search for lower states in our DFT code, 3 runs (270 to 271 atoms): 13 to 19 s each on one H100.", "HSE06 relaxation in our DFT code, 4 runs (270 to 271 atoms): 278 to 2,872 s each on 16 vCPUs (AMD EPYC, Intel Xeon, Intel Xeon 6975P-C).", "HSE06 single point with a search for lower states in our DFT code, 3 runs (270 to 271 atoms): 558 to 872 s each on 32 vCPUs (AMD EPYC, Intel Xeon).", "HSE06 relaxation in our DFT code, 3 runs (270 to 271 atoms): 19 to 31 s each on one H100.", "HSE06 single point with a search for lower states in our DFT code, 2 runs (270 to 271 atoms): 36 to 45 s each on one H100.", "HISS single point with a search for lower states in our DFT code, 2 runs (270 to 271 atoms): 75 to 81 s each on one H100.", "HISS single point with a search for lower states in our DFT code (270 atoms): 734 s on 32 vCPUs (AMD EPYC).", "TASK single point with a search for lower states in our DFT code (270 atoms): 17 s on one H100.", "TASK single point with a search for lower states in our DFT code (270 atoms): 107 s on 16 vCPUs (AMD EPYC).", "r²SCAN displacements of hydrogen in our DFT code (271 atoms): 923 s on 16 vCPUs (Intel Xeon Platinum 8488C)."]}